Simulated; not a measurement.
{"formula": "Ag15In4Sb", "space_group": "P4/mmm", "property": "Bader charges", "method": {"name": "r²SCAN, with Bader's analysis of the density", "program": "our DFT code", "known_error": "In our tests on over 100 crystals, our DFT code's and VASP's mean charges of an element differed by 0.01 e in the median, and by about 0.3 e at most, in perchlorates, where our DFT code's match a calculation with all the electrons."}, "notes": ["Sites are numbered by element in the order of the structure's list, and are given only where an element's atoms differ by 0.05 e or more.", "A Bader charge is not an oxidation state: in a salt it's usually smaller, and in an alloy it also counts how the atoms share the space.", "Our own script averages the atoms' charges, and gives any maximum of the density on a bond between two like atoms of a non-metal or metalloid to those atoms.", "Electrons between the atoms, as in an electride, count as an atom's unless the density has a maximum there.", "The values leave out spin–orbit coupling."], "values": {"mean_charges_e": {"Ag": -0.11, "In": 0.44, "Sb": -0.05}, "charges_of_unlike_sites_e": {"Ag1": 0.01, "Ag2": -0.15, "Ag3": -0.14, "Ag4": -0.14, "Ag5": -0.07, "Ag6": -0.14}, "mean_basin_volumes_Å3": {"Ag": 18.3, "In": 18.4, "Sb": 23.0}}, "structure": {"cell": {"a": 4.199, "c": 21.04}, "sites": [["Ag", "1a", 0, 0, 0], ["Ag", "2e", 0, 0.5, 0.5], ["Ag", "2g", 0, 0, 0.2027], ["Ag", "2g", 0, 0, 0.4009], ["Ag", "4i", 0, 0.5, 0.1039], ["Ag", "4i", 0, 0.5, 0.302], ["In", "2h", 0.5, 0.5, 0.2026], ["In", "2h", 0.5, 0.5, 0.4012], ["Sb", "1c", 0.5, 0.5, 0]], "relaxed_in": "r²SCAN", "starting_structure": "a calculated one from the Alexandria database"}, "ground_state": {"method": "r²SCAN", "program": "our DFT code", "energy_above_hull_meV_per_atom": 36, "magnetic_order": "none"}, "run_times": {"this_property": ["Our DFT code, r²SCAN single point with Bader charges (20 atoms, 576 k-points): 61 s on 16 vCPUs (Intel Xeon)."]}}